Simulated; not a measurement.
{"formula": "Mg2Zn5", "space_group": "Ibam", "property": "electric field gradients and quadrupole couplings", "method": {"name": "r²SCAN", "program": "dft", "known_error": "In our tests on 74 crystals, 83 quadrupole couplings of various elements lay typically 10% from the measured ones, and within 25% four times in five, though small ones can be far off."}, "notes": ["The gradients are for atoms at rest. Vzz is the tensor's principal value of largest size. A coupling is the size of eQVzz/h, for the isotope's tabulated quadrupole moment Q (Stone, IAEA, INDC(NDS)-0833, 2021). A site's number counts its element's sites in the structure's order."], "caution": "Some of these results are doubtful; see the notes after them.", "values": {"sites": {"Mg": {"Vzz_1e21_V_per_m2": 0.92, "asymmetry": 0.98, "isotope": "25Mg", "quadrupole_coupling_size_MHz": 4.41, "highest_NQR_line_MHz": 1.17}, "Zn1": {"Vzz_1e21_V_per_m2": -1.08, "asymmetry": 0.3, "Vzz_axis": "along a", "isotope": "67Zn", "quadrupole_coupling_size_MHz": 3.18, "highest_NQR_line_MHz": 0.938}, "Zn2": {"Vzz_1e21_V_per_m2": 2.07, "asymmetry": 0.95, "Vzz_axis": "at 73° to its shortest bond (to Zn)", "isotope": "67Zn", "quadrupole_coupling_size_MHz": 6.1, "highest_NQR_line_MHz": 1.63}, "Zn3": {"Vzz_1e21_V_per_m2": 0.98, "asymmetry": 0.11, "Vzz_axis": "at 78° to its shortest bond (to Zn)", "isotope": "67Zn", "quadrupole_coupling_size_MHz": 2.88, "highest_NQR_line_MHz": 0.862}}}, "structure": {"cell": {"a": 6.616, "b": 12.203, "c": 5.604}, "sites": [["Mg", "8j", 0.1734, 0.4063, 0], ["Zn", "4a", 0, 0, 0.25], ["Zn", "8g", 0, 0.2335, 0.25], ["Zn", "8j", 0.2434, 0.6312, 0]], "relaxed_in": "r²SCAN", "starting_structure": "a calculated one from the Alexandria database"}, "ground_state": {"method": "r²SCAN", "program": "dft", "energy_above_hull_meV_per_atom": 73, "magnetic_order": "none"}, "notes_on_the_results": {"notes": ["At Zn1, a coarser mesh of k-points changes the gradient by 5%.", "At Zn2, a coarser mesh of k-points changes the gradient by 6%.", "At Mg, a coarser mesh of k-points may change the gradient by up to a quarter, or by 0.04 × 10²¹ V/m² where it is small.", "Where the asymmetry is near 1, Vzz's sign and axis say little."]}, "run_times": {"this_property": ["r²SCAN single point with electric field gradients, 2 runs (14 atoms): 14 s (432 k-points) and 17 s (864 k-points) on 16 vCPUs (AMD EPYC)."]}}